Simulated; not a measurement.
{"formula": "WMoS4", "space_group": "P-3m1", "property": "infrared spectrum", "method": {"name": "r²SCAN+rVV10, from the harmonic vibrations at Γ and the Born charges, with the response to a field in r²SCAN", "program": "dft", "known_error": "In our tests of r²SCAN on 200 measured infrared and Raman lines of 41 crystals, half of the frequencies were within 1.6% and nine in ten within 7%, soft ones worst, but no intensity was compared with a measurement."}, "notes": ["By symmetry, the optical modes are 6A1g + 6Eg, seen in Raman spectra alone; and 5A2u + 5Eu, seen in infrared spectra alone.", "Only a few kinds of bond are examined in naming a mode's motion, so it may also stretch others.", "The lines are at their harmonic, transverse frequencies. Stability away from Γ wasn't calculated. Intensities are areas, averaged over directions and for a mole of the formula as it's written. A relative one has the largest as 100, and is null where symmetry forbids the line. Brackets give the direction of the field that is absorbed. Only the main shares of the kinetic energy are given.", "The values leave out spin–orbit coupling."], "caution": "Some of these results are doubtful; see the notes after them.", "structure": {"cell": {"a": 3.172, "c": 24.925}, "sites": [["W", "2d", "1/3", "2/3", 0.1253], ["Mo", "2d", "1/3", "2/3", 0.6247], ["S", "2d", "1/3", "2/3", 0.3128], ["S", "2d", "1/3", "2/3", 0.4377], ["S", "2d", "1/3", "2/3", 0.8121], ["S", "2d", "1/3", "2/3", 0.9374]], "relaxed_in": "r²SCAN+rVV10", "starting_structure": "a calculated one from the Alexandria database"}, "values": {"infrared_active_lines": 10, "strongest_line_cm-1": 384, "its_intensity_km_per_mol": 38.8, "total_intensity_km_per_mol": 54.0, "highest_polar_longitudinal_frequency_cm-1": 472, "lines": [{"frequency_cm-1": 19, "symmetry": "Eg", "relative_intensity": null, "raman_active": true, "kinetic_energy": "W 57%, S 29%"}, {"frequency_cm-1": 20, "symmetry": "Eu (⊥ c)", "relative_intensity": 0, "raman_active": false, "kinetic_energy": "Mo 37%, S 34%, W 29%"}, {"frequency_cm-1": 29, "symmetry": "Eg", "relative_intensity": null, "raman_active": true, "kinetic_energy": "Mo 46%, S 36%, W 17%"}, {"frequency_cm-1": 33, "symmetry": "A1g", "relative_intensity": null, "raman_active": true, "kinetic_energy": "W 58%, S 28%"}, {"frequency_cm-1": 35, "symmetry": "A2u (∥ c)", "relative_intensity": 0, "raman_active": false, "kinetic_energy": "Mo 37%, S 34%, W 29%"}, {"frequency_cm-1": 50, "symmetry": "A1g", "relative_intensity": null, "raman_active": true, "kinetic_energy": "Mo 47%, S 36%, W 17%"}, {"frequency_cm-1": 285, "symmetry": "Eu (⊥ c)", "relative_intensity": 0, "raman_active": false, "kinetic_energy": "S 100%", "motion": "stretches Mo–S"}, {"frequency_cm-1": 286, "symmetry": "Eg", "relative_intensity": null, "raman_active": true, "kinetic_energy": "S 100%", "motion": "stretches Mo–S"}, {"frequency_cm-1": 296, "symmetry": "Eu (⊥ c)", "relative_intensity": 0, "raman_active": false, "kinetic_energy": "S 100%", "motion": "stretches W–S"}, {"frequency_cm-1": 297, "symmetry": "Eg", "relative_intensity": null, "raman_active": true, "kinetic_energy": "S 100%", "motion": "stretches W–S"}, {"frequency_cm-1": 356, "symmetry": "Eu (⊥ c)", "relative_intensity": 18, "raman_active": false, "kinetic_energy": "S 74%, W 26%", "motion": "stretches W–S"}, {"frequency_cm-1": 356, "symmetry": "Eg", "relative_intensity": null, "raman_active": true, "kinetic_energy": "S 74%, W 26%", "motion": "stretches W–S"}, {"frequency_cm-1": 384, "symmetry": "Eg", "relative_intensity": null, "raman_active": true, "kinetic_energy": "S 60%, Mo 40%", "motion": "stretches Mo–S"}, {"frequency_cm-1": 384, "symmetry": "Eu (⊥ c)", "relative_intensity": 100, "raman_active": false, "kinetic_energy": "S 60%, Mo 40%", "motion": "stretches Mo–S"}, {"frequency_cm-1": 411, "symmetry": "A2u (∥ c)", "relative_intensity": 0, "raman_active": false, "kinetic_energy": "S 100%", "motion": "stretches Mo–S"}, {"frequency_cm-1": 414, "symmetry": "A1g", "relative_intensity": null, "raman_active": true, "kinetic_energy": "S 100%", "motion": "stretches Mo–S"}, {"frequency_cm-1": 422, "symmetry": "A2u (∥ c)", "relative_intensity": 0, "raman_active": false, "kinetic_energy": "S 100%", "motion": "stretches W–S"}, {"frequency_cm-1": 425, "symmetry": "A1g", "relative_intensity": null, "raman_active": true, "kinetic_energy": "S 100%", "motion": "stretches W–S"}, {"frequency_cm-1": 439, "symmetry": "A2u (∥ c)", "relative_intensity": 7, "raman_active": false, "kinetic_energy": "S 75%, W 25%", "motion": "stretches W–S"}, {"frequency_cm-1": 441, "symmetry": "A1g", "relative_intensity": null, "raman_active": true, "kinetic_energy": "S 75%, W 25%", "motion": "stretches W–S"}, {"frequency_cm-1": 471, "symmetry": "A2u (∥ c)", "relative_intensity": 14, "raman_active": false, "kinetic_energy": "S 60%, Mo 40%", "motion": "stretches Mo–S"}, {"frequency_cm-1": 473, "symmetry": "A1g", "relative_intensity": null, "raman_active": true, "kinetic_energy": "S 61%, Mo 39%", "motion": "stretches Mo–S"}]}, "ground_state": {"method": "r²SCAN+rVV10", "program": "dft", "energy_above_hull_meV_per_atom": 0, "magnetic_order": "none"}, "notes_on_the_results": {"notes": ["The Born charges, as means over directions and each element's atoms, are −0.39 for W, −0.74 for Mo and 0.28 for S.", "The lowest vibration at Γ, at 19 cm⁻¹, is too near zero to tell whether the crystal would distort.", "The remaining notes are on the crystal's structure and ground state.", "The crystal's relaxation moved far from the starting structure.", "At its size, the gap in r²SCAN+rVV10 is typically 20 to 40% too narrow, by our tests, and can be under half the real one."]}, "run_times": {"this_property": ["r²SCAN+rVV10 finite-difference Γ-point phonons with their ground state (12 atoms, 144 k-points): 57 s on 16 vCPUs (AMD EPYC).", "r²SCAN DFPT permittivity and Born charges with their ground state (12 atoms, 144 k-points, further k-points of its own for the field's response): 18 s on 16 vCPUs (AMD EPYC).", "Together these used 20 vCPU-minutes."]}}